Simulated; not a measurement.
{"material": "amorphous SiO₂/largely crystalline HfO₂ with an oxide layer of 75% Sm and 25% Ti", "family": "dipole layers between amorphous silica and largely crystalline hafnia", "design": {"dopant": "Ti", "codopant": "Sm", "share": 75}, "added_cations_1e14_per_cm2": {"Sm": 5.44, "Ti": 1.81}, "method": "Learned potentials made this structure. NEP89 quenched the two films, and PET-MAD relaxed them, and then, with every mass set to 25 u, melted the middle of the stack at 5000 K, held it at 3200 K for 4.5 ps, cooled it to 1400 K in 9 ps and then to 100 K, and relaxed it. r²SCAN in our DFT code at 500 eV (PAW, Γ point, dipole correction) then relaxed it for up to 12 steps, towards 0.12 eV/Å. Atoms tagged 0 stayed where the potentials put them, and those tagged 2 moved as one body. The undoped stacks' and crystalline oxides' values were calculated beforehand in our DFT code, with the same PAW files. A threshold shift is the vacuum step of a blank, which is the same stack with a layer of HfO₂, less this stack's. The learned potential is poor for open 4f shells, so it melted Y in place of Sm, and only the DFT relaxation tells the two apart. There Sm is trivalent, with its 4f electrons held in the core, so their levels are left out of the gap.", "check_against_measurements": "This method missed its check: for six elements, differences between mean shifts were 0.32 V off, where 0.25 was allowed and predicting no change gives 0.44. That supports a large change's direction, and not its size. The other quantities are unchecked. No measured shift was compared for Sm. Measured with Ti alone, in other stacks: about +0.25 V for 1 nm of its oxide (Maeng et al., Applied Physics Letters 96, 082905, 2010).", "limits": "There is no silicon channel, gate metal or fixed charge, and the layer was put at the interface by hand. The potentials have no explicit long-range electrostatics. PET-MAD's energies favour large dipoles more than r²SCAN's do, so it probably exaggerates differences between layers. The slab's free faces can set its gap. The melt's height is fixed by an assumed volume for each oxide, which the added thickness mostly repeats.", "note": "This is one small glass. Its step scatters from glass to glass by 0.6 to 1.2 V, depending on the layer, so only the mean of many is a prediction. A state's shares are as our DFT code divides it among the atoms, and another division would give other shares.", "caution": "Some of these results are doubtful; see the notes after them.", "zero_of_the_shifts": "The blank only adds HfO₂ to HfO₂, which should shift nothing, yet its vacuum step lies 0.26 ± 0.05 V from that of the stack with no layer, for an unknown cause. So the zero of these shifts is unsure by about that much, and those from the blank were mostly more negative than the measured ones.", "threshold_shift_of_all_cells_V": {"mean": -0.375, "standard_error": 0.073, "cells": 128, "mean_from_the_stack_with_no_layer": -0.11}, "r2SCAN": {"vacuum_step_hafnia_less_silica_eV": 1.145, "slab_gap_eV": 2.713, "highest_filled_state_shares": {"O": 0.95, "Si": 0.0, "Hf": 0.04, "Ti": 0.0, "Sm": 0.01}, "lowest_empty_state_shares": {"O": 0.59, "Si": 0.41, "Hf": 0.0, "Ti": 0.0, "Sm": 0.0}, "threshold_shift_V": -2.665, "largest_force_left_eV_per_angstrom": 0.081, "dopants": {"Sm": {"effective_coordination_number": 5.37, "oxygen_bond_angstrom": 2.326, "share_of_its_oxygens_on_Si": 0.22, "share_of_its_oxygens_on_Hf": 0.61}, "Ti": {"effective_coordination_number": 4.44, "oxygen_bond_angstrom": 1.87, "share_of_its_oxygens_on_Si": 0.3, "share_of_its_oxygens_on_Hf": 0.4}}, "Si_O_Si_bridges": 44, "oxygens_on_one_Si": 7, "O_O_bonds": 0}, "structure_from_the_learned_potentials": {"cell_angstrom": [10.5, 10.5, 29.0], "elements": "O Si O Si O O O Si O O Si Si O O Si Si O Si O Si O O O O O O Si O O Si Si O Si O O O O O O O O O Si O Si Si Si Si O O O O O O O O Si Si O O O O Si Si O O Si O O O O Si O O Hf O Hf O O O O O O O Hf Hf O Hf O O O O O O O O O O O Hf O Hf O O O Hf Hf O Hf O Hf O O O O Hf O O O O O Hf Hf Hf O Hf O Hf O O O O O Hf Hf O Hf Hf Hf O Hf O Hf O O Ti O O O Sm O O O Ti O O O Sm O O Sm Sm Sm Sm O", "tags": "100110101110011100010110001110011100100000011001011110001000101100111110121121111111111222122111222222212111222122212121222111112221211222211122111111111111111111111", "positions_angstrom": [[6.741, 0.994, 14.139], [8.084, 5.656, 6.432], [2.458, 1.23, 7.628], [1.383, 2.13, 10.943], [4.097, 6.227, 9.802], [4.621, 7.228, 5.337], [2.164, 2.969, 9.747], [8.967, 0.831, 7.016], [4.157, 7.584, 12.015], [6.058, 8.272, 10.456], [2.927, 5.164, 13.977], [7.81, 8.662, 6.634], [7.625, 8.585, 8.267], [8.285, 6.55, 10.392], [3.219, 6.532, 11.203], [6.253, 8.865, 9.046], [8.011, 5.58, 8.06], [2.859, 3.557, 5.599], [8.404, 7.239, 6.105], [8.271, 6.374, 12.008], [5.014, 1.647, 7.075], [9.211, 7.544, 12.559], [0.086, 2.878, 11.604], [6.356, 9.006, 6.002], [0.539, 3.223, 7.797], [4.599, 8.04, 7.8], [6.431, 2.098, 11.128], [9.441, 4.294, 9.829], [6.695, 6.599, 12.415], [5.016, 5.669, 5.751], [3.93, 6.607, 8.227], [6.615, 0.524, 11.486], [1.236, 7.387, 9.083], [2.88, 5.4, 12.302], [9.648, 1.973, 6.068], [4.716, 5.544, 7.329], [0.946, 0.741, 10.266], [10.43, 6.488, 8.784], [6.643, 5.344, 5.667], [5.637, 10.237, 8.59], [2.336, 6.854, 7.984], [2.965, 3.714, 7.211], [6.07, 1.26, 8.222], [7.912, 2.742, 11.278], [5.735, 7.871, 12.061], [10.417, 3.417, 6.278], [4.815, 8.59, 6.271], [9.671, 9.09, 12.237], [9.85, 0.458, 8.311], [9.609, 9.418, 10.622], [8.548, 9.997, 12.992], [2.447, 1.796, 12.049], [1.832, 7.13, 10.581], [3.967, 4.629, 5.004], [7.546, 1.38, 7.575], [0.984, 8.976, 8.876], [6.982, 10.455, 12.991], [3.644, 0.997, 6.486], [3.87, 9.921, 6.056], [9.304, 4.615, 6.047], [5.309, 2.779, 12.027], [1.226, 3.705, 5.296], [9.075, 5.743, 9.256], [9.212, 3.672, 11.304], [8.76, 9.914, 6.229], [3.258, 1.998, 5.239], [0.064, 10.15, 9.522], [6.084, 9.075, 13.035], [5.99, 2.153, 9.541], [9.028, 0.554, 15.932], [0.523, 9.341, 13.019], [2.073, 2.758, 8.163], [6.88, 7.904, 18.407], [3.24, 9.116, 22.174], [8.488, 3.79, 18.64], [8.495, 7.763, 20.374], [1.488, 8.002, 22.46], [1.482, 7.782, 20.245], [10.227, 10.448, 18.17], [3.287, 2.683, 18.355], [3.907, 1.027, 14.252], [1.114, 3.291, 16.603], [5.025, 2.445, 20.272], [1.475, 5.283, 20.031], [3.212, 1.117, 19.787], [3.267, 6.534, 19.809], [4.961, 10.449, 19.651], [10.239, 0.088, 23.562], [8.487, 4.186, 23.988], [4.986, 4.186, 23.996], [3.293, 8.067, 18.391], [8.49, 1.38, 23.937], [1.491, 9.44, 23.986], [5.01, 7.668, 20.365], [4.924, 5.234, 19.835], [1.093, 0.92, 15.728], [10.238, 9.116, 22.173], [8.487, 9.438, 23.988], [4.988, 6.629, 23.939], [3.24, 5.336, 23.564], [10.235, 1.339, 21.978], [3.24, 0.085, 23.565], [1.485, 6.63, 23.931], [8.462, 2.527, 20.326], [1.484, 1.382, 23.935], [10.296, 1.082, 19.962], [10.246, 6.409, 19.83], [10.231, 2.508, 18.541], [6.739, 0.086, 23.565], [3.241, 3.866, 22.174], [8.487, 2.75, 22.462], [8.518, 10.465, 20.222], [6.734, 3.867, 22.175], [3.24, 1.339, 21.982], [4.989, 9.437, 23.992], [1.526, 3.865, 18.549], [6.733, 6.59, 21.983], [1.431, 8.514, 16.446], [6.736, 9.118, 22.172], [1.537, 2.515, 20.274], [10.238, 6.588, 21.978], [8.487, 8.001, 22.462], [6.737, 5.335, 23.566], [1.461, 9.114, 18.49], [6.781, 5.077, 18.112], [8.539, 9.066, 18.782], [8.842, 3.134, 16.522], [5.199, 9.208, 17.872], [1.491, 4.188, 23.988], [3.24, 6.589, 21.981], [4.992, 1.38, 23.941], [8.481, 5.276, 20.024], [8.49, 6.627, 23.932], [5.102, 3.711, 18.469], [6.665, 6.452, 19.826], [10.239, 3.864, 22.173], [4.988, 7.999, 22.464], [1.49, 2.75, 22.461], [10.239, 5.336, 23.561], [10.207, 5.084, 18.105], [6.706, 1.064, 19.868], [7.093, 10.388, 18.08], [4.987, 2.749, 22.465], [6.737, 1.341, 21.981], [5.01, 0.245, 16.649], [10.222, 1.705, 16.73], [1.479, 10.445, 20.167], [8.896, 4.902, 12.358], [3.076, 3.559, 14.177], [6.209, 5.73, 15.948], [3.009, 5.353, 17.972], [4.201, 5.886, 14.678], [6.805, 2.485, 18.403], [3.834, 2.272, 13.101], [8.245, 5.878, 15.464], [1.622, 5.735, 14.79], [10.159, 7.863, 18.396], [10.101, 4.956, 15.823], [5.286, 3.453, 16.463], [2.716, 0.188, 18.01], [0.136, 9.655, 15.106], [6.863, 1.445, 16.224], [3.016, 6.955, 16.337], [3.175, 1.618, 16.227], [5.099, 7.64, 16.525]]}, "structure_after_r2SCAN": {"cell_angstrom": [10.5, 10.5, 29.0], "elements": "O Si O Si O O O Si O O Si Si O O Si Si O Si O Si O O O O O O Si O O Si Si O Si O O O O O O O O O Si O Si Si Si Si O O O O O O O O Si Si O O O O Si Si O O Si O O O O Si O O Hf O Hf O O O O O O O Hf Hf O Hf O O O O O O O O O O O Hf O Hf O O O Hf Hf O Hf O Hf O O O O Hf O O O O O Hf Hf Hf O Hf O Hf O O O O O Hf Hf O Hf Hf Hf O Hf O Hf O O Ti O O O Sm O O O Ti O O O Sm O O Sm Sm Sm Sm O", "tags": "100110101110011100010110001110011100100000011001011110001000101100111110121121111111111222122111222222212111222122212121222111112221211222211122111111111111111111111", "positions_angstrom": [[6.947, 1.166, 14.017], [8.084, 5.656, 6.432], [2.458, 1.23, 7.628], [1.411, 2.143, 10.952], [4.155, 6.254, 9.786], [4.621, 7.228, 5.337], [2.179, 2.976, 9.74], [8.967, 0.831, 7.016], [4.198, 7.679, 11.962], [6.15, 8.341, 10.521], [3.21, 5.336, 13.92], [7.81, 8.662, 6.634], [7.625, 8.585, 8.267], [8.26, 6.536, 10.397], [3.292, 6.586, 11.172], [6.312, 8.915, 9.11], [8.011, 5.58, 8.06], [2.859, 3.557, 5.599], [8.404, 7.239, 6.105], [8.33, 6.409, 12.026], [5.014, 1.647, 7.075], [9.388, 7.527, 12.45], [0.128, 2.913, 11.607], [6.356, 9.006, 6.002], [0.539, 3.223, 7.797], [4.599, 8.04, 7.8], [6.502, 2.114, 11.092], [9.476, 4.31, 9.814], [6.78, 6.716, 12.48], [5.016, 5.669, 5.751], [3.93, 6.607, 8.227], [6.662, 0.533, 11.437], [1.24, 7.387, 9.087], [3.06, 5.41, 12.236], [9.648, 1.973, 6.068], [4.716, 5.544, 7.329], [0.967, 0.765, 10.248], [10.43, 6.488, 8.784], [6.643, 5.344, 5.667], [5.637, 10.237, 8.59], [2.336, 6.854, 7.984], [2.965, 3.714, 7.211], [6.07, 1.26, 8.222], [7.995, 2.711, 11.216], [5.775, 7.954, 12.121], [10.417, 3.417, 6.278], [4.815, 8.59, 6.271], [9.731, 9.107, 12.187], [9.85, 0.458, 8.311], [9.575, 9.455, 10.575], [8.566, 9.925, 12.964], [2.469, 1.85, 12.069], [1.874, 7.134, 10.567], [3.967, 4.629, 5.004], [7.546, 1.38, 7.575], [0.984, 8.976, 8.876], [7.043, 10.512, 12.971], [3.644, 0.997, 6.486], [3.87, 9.921, 6.056], [9.304, 4.615, 6.047], [5.412, 2.889, 11.944], [1.226, 3.705, 5.296], [9.07, 5.754, 9.264], [9.25, 3.689, 11.289], [8.76, 9.914, 6.229], [3.258, 1.998, 5.239], [0.078, 10.166, 9.521], [6.064, 9.184, 13.082], [6.012, 2.174, 9.518], [9.309, 0.924, 15.875], [0.61, 9.469, 12.849], [2.073, 2.758, 8.163], [7.26, 8.251, 18.3], [3.588, 9.514, 22.099], [8.833, 4.166, 18.606], [8.836, 8.154, 20.291], [1.836, 8.399, 22.385], [1.83, 8.171, 20.154], [10.546, 10.843, 18.085], [3.64, 3.114, 18.34], [4.148, 1.192, 14.12], [1.485, 3.618, 16.579], [5.382, 2.837, 20.212], [1.812, 5.67, 19.995], [3.529, 1.513, 19.735], [3.605, 6.945, 19.733], [5.267, 10.856, 19.564], [10.587, 0.486, 23.488], [8.835, 4.584, 23.914], [5.334, 4.583, 23.921], [3.637, 8.512, 18.31], [8.838, 1.778, 23.863], [1.839, 9.838, 23.911], [5.368, 8.076, 20.247], [5.262, 5.637, 19.736], [1.332, 1.323, 15.551], [10.586, 9.514, 22.098], [8.835, 9.836, 23.914], [5.336, 7.026, 23.864], [3.588, 5.734, 23.49], [10.583, 1.736, 21.903], [3.588, 0.483, 23.49], [1.833, 7.028, 23.856], [8.817, 2.909, 20.258], [1.832, 1.779, 23.86], [10.627, 1.472, 19.901], [10.592, 6.801, 19.772], [10.567, 2.893, 18.472], [7.087, 0.484, 23.49], [3.589, 4.264, 22.099], [8.835, 3.148, 22.388], [8.858, 10.85, 20.157], [7.082, 4.265, 22.1], [3.588, 1.737, 21.908], [5.337, 9.835, 23.917], [1.863, 4.252, 18.524], [7.081, 6.988, 21.908], [1.729, 8.921, 16.376], [7.084, 9.515, 22.098], [1.862, 2.903, 20.204], [10.586, 6.986, 21.903], [8.835, 8.399, 22.387], [7.085, 5.733, 23.492], [1.786, 9.518, 18.435], [7.147, 5.435, 18.048], [8.883, 9.459, 18.715], [9.164, 3.5, 16.469], [5.559, 9.526, 17.843], [1.839, 4.586, 23.913], [3.588, 6.987, 21.906], [5.34, 1.778, 23.866], [8.827, 5.66, 19.968], [8.838, 7.025, 23.858], [5.469, 4.074, 18.448], [7.023, 6.837, 19.754], [10.587, 4.262, 22.098], [5.336, 8.397, 22.389], [1.838, 3.148, 22.386], [10.587, 5.734, 23.487], [10.545, 5.468, 18.059], [7.036, 1.434, 19.817], [7.408, 10.752, 18.037], [5.335, 3.147, 22.39], [7.085, 1.739, 21.906], [5.281, 0.54, 16.615], [10.54, 2.069, 16.67], [1.798, 10.82, 20.13], [8.903, 4.907, 12.337], [3.351, 3.733, 14.188], [6.536, 6.052, 15.827], [3.292, 5.785, 17.914], [4.5, 6.12, 14.492], [7.157, 2.856, 18.362], [3.93, 2.422, 13.004], [8.56, 6.262, 15.151], [1.922, 5.983, 14.664], [10.502, 8.254, 18.325], [10.422, 5.321, 15.74], [5.591, 3.769, 16.416], [2.925, 0.665, 17.959], [0.344, 9.978, 15.014], [7.149, 1.786, 16.158], [3.327, 7.346, 16.215], [3.461, 2.054, 16.17], [5.448, 8.002, 16.425]]}, "notes_on_the_results": {"known_limit": "Where our DFT code holds a lanthanide's 4f shell in the core, it uses pslibrary's PAW files with an added f projector. That projector was set by agreement with VASP, so a repeat in VASP isn't wholly independent. "}, "run_times": ["melt and quench of 2 cells with the learned potential PET-MAD, 64 runs (165 atoms): 2,816 to 5,030 s each on 4 vCPUs (AMD EPYC, Intel Xeon).", "r²SCAN relaxation in our DFT code, 128 runs (165 atoms): 167 to 1,316 s each on 16 vCPUs (AMD EPYC, Intel Xeon).", "HSE06 single point in our DFT code, 4 runs (165 atoms): 504 to 948 s each on 16 vCPUs (AMD EPYC, Intel Xeon)."]}